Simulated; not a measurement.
{"formula": "LaFeRhSi2", "space_group": "I-4m2", "property": "magnetic ground state among collinear orders", "method": {"name": "r²SCAN", "program": "dft", "known_error": "On metals of V to Ni other than oxides and halides in our tests, it told rightly whether a magnet has a net moment or is an antiferromagnet in 82 of 96, made strong magnets' net moments 14% too large on average, and gave moments to 13 of 22 that have no magnetic order. Its competing phases and elements may have used any of our builds. Put on one zero, their energies agreed within 0.13 meV per atom in nine of ten, but about one magnetic run in fifty ended in another state."}, "notes": ["The moments are spins alone, and a site's is that within a sphere whose radius is about 0.4 of its atom's shortest bond.", "r²SCAN puts the magnetic metals Cr, Fe and Co too low in energy beside many of their compounds, so one that has been made can seem unstable, most of all where that element is among its competing phases.", "Plain r²SCAN's moments in the antiferromagnetic metals that we tested were about right where the measured ones are large, but 1 to 2 μB too high where those are about 2 μB or less. Plain r²SCAN also gives moments, small or large, to many metals that have no magnetic order."], "caution": "Some of these results are doubtful; see the notes after them.", "values": {"magnetic_order": "antiferromagnetic", "kind_of_order_is_decided_in_this_method": true, "net_moment_μB_per_formula_unit": 0.0, "site_moments_μB": {"Fe": [1.91, -1.91], "Si": [0.05, -0.05, 0.0]}, "list_of_orders": [{"order": "the ground state's order (spins opposed in half of the Fe–Fe pairs at 4.15 Å, half at 5.85 Å and all at 5.87 Å)", "energy_meV_per_magnetic_atom": -121}, {"order": "spins opposed in all of the Fe–Fe pairs at 4.15 Å, half at 5.85 Å and none at 5.87 Å (2.5 μB on Fe)", "energy_meV_per_magnetic_atom": -118}, {"order": "spins opposed in none of the Fe–Fe pairs at 4.15 Å, all at 5.85 Å and none at 5.87 Å", "energy_meV_per_magnetic_atom": -19.2}, {"order": "parallel spins (2.3 μB on Fe)", "energy_meV_per_magnetic_atom": 0}]}, "structure": {"cell": {"a": 4.121, "c": 10.161}, "sites": [["La", "2a", 0, 0, 0], ["Fe", "2c", 0, 0.5, 0.25], ["Rh", "2d", 0, 0.5, 0.75], ["Si", "4e", 0, 0, 0.3664]], "relaxed_in": "r²SCAN", "starting_structure": "a calculated one from the Materials Project"}, "ground_state": {"method": "r²SCAN", "program": "dft", "energy_above_hull_meV_per_atom": 42}, "notes_on_the_results": {"notes": ["By their coarse meshes of k-points, the list's energies can be several meV off.", "Spins are opposed in half of the Fe–Fe pairs at 4.12 Å and in all at 5.83 Å. The spins form alternating (101) layers, 3.8 Å apart.", "This is the lowest state found from ten collinear starts. The list's distances and energies, per Fe, are from rougher runs with fewer k-points, on one structure close to the final one. With the two compared states relaxed and with the full k-points, this state lies 127 meV per Fe below parallel spins."]}}